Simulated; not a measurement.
{"formula": "ScRu", "space_group": "Pm-3m", "property": "relaxed structure and ground state", "method": {"name": "vdW-DF-cx", "program": "VASP 6.6.1", "in_general": "The crystal is relaxed with density functional theory in VASP, a plane-wave PAW code, using vdW-DF-cx, a nonlocal van der Waals functional, with spin. DFT starts from a learned potential's guess (PET-MAD or PET-OMat) where that lies near the starting structure, and from the starting structure too where the guess goes far. A few collinear magnetic orders are tried wherever a moment survives, and the relaxation keeps the starting symmetry unless such an order lowers it. All this is at 0 K, for perfectly ordered crystals, without zero-point energy, spin–orbit coupling or a Hubbard U. VASP gives the energies, forces and stresses, and our own optimiser moves the atoms and the cell, with the stress corrected for the finite cutoff."}, "values": {"volume_Å3_per_atom": 15.94, "density_g_per_cm3": 7.61, "formation_energy_eV_per_atom": -0.524, "band_gap_eV": 0.0, "magnetic_order": "none"}, "structure": {"cell": {"a": 3.171}, "sites": [["Sc", "1a", 0, 0, 0], ["Ru", "1b", 0.5, 0.5, 0.5]], "relaxed_in": "vdW-DF-cx", "starting_structure": "a measured one from the Crystallography Open Database", "before_relaxation": {"space_group": "Pm-3m", "cell": {"a": 3.203}, "sites": [["Sc", "1a", 0, 0, 0], ["Ru", "1b", 0.5, 0.5, 0.5]]}}, "measured": ["Measured at an unlisted temperature: a = 3.203 Å (Transactions of the Metallurgical Society of AIME 224, 1082, 1962; COD 1523180). The relaxed volume is 3.0% smaller."], "notes_on_the_results": {"notes": ["Relaxed ScRu: space group Pm-3m, 2 atoms in the primitive cell, 15.94 Å³ per atom, 7.61 g/cm³", "Neighbours: Sc has 8 Ru at 2.75 Å and 6 Sc at 3.17 Å. Ru has 8 Sc at 2.75 Å and 6 Ru at 3.17 Å.", "Formation energy: −0.524 eV per atom, from hcp Sc (space group P6_3/mmc) and hcp Ru (space group P6_3/mmc).", "Magnetism: no moments. No lower state came from starting with parallel or opposed spins.", "Band gap (vdW-DF-cx): none, so it is a metal. The density of states at the Fermi level, averaged over about 0.1 eV, is 0.91 per eV per atom."]}, "run_times": {"this_calculation": ["VASP, vdW-DF-cx single point, 9 runs (light settings): from 10 s (2 atoms, 1,372 k-points) to 62 s (4 atoms, 864 k-points, spin-polarised) on 16 vCPUs, summing to 4.7 min.", "The learned potential PET-OMat, finite-difference Hessian to precondition DFT's relaxation, 2 runs (2 atoms): 12 to 15 s each on 4 vCPUs (AMD EPYC).", "VASP, vdW-DF-cx relaxation, 2 runs (2 atoms, 3 steps): 29 s (3,456 k-points) and 43 s (1,458 k-points) on 16 vCPUs (AMD EPYC).", "VASP, vdW-DF-cx single point with band energies (2 atoms, 1,372 k-points, bands at 140 k-points): 23 s on 16 vCPUs (AMD EPYC).", "Together these used 1.7 vCPU-hours."]}}